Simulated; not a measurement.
{"formula": "Zn5GaAl6", "space_group": "C2/m", "property": "relaxed structure and formation energy", "method": {"name": "r²SCAN", "program": "dft", "known_error": "On alloys and other crystals with few anions or none in our tests, it missed measured formation enthalpies by 0.05 eV per atom and volumes by 1.5% on average. Its competing phases and elements may have used any of our builds. Put on one zero, their energies agreed within 0.13 meV per atom in nine of ten, but about one magnetic run in fifty ended in another state."}, "notes": ["A learned potential took the relaxation's first steps, and DFT finished it. No distortion of lower symmetry was looked for, except any that an order of spins or orbitals brings, so the crystal may be unstable against one.", "The hull is built from a list of measured and predicted phases of these elements, in the same method. Most of those were relaxed by a learned potential and then loosely by DFT, which in a few left the potential's cell as it was.", "The states at the Fermi level are averaged over about 0.1 eV.", "A label such as Zn1 counts that element's sites, in the structure's order.", "The formation energy is relative to hcp Zn, α-Ga and fcc Al.", "Our list of phases has no other structure of this formula, so none was compared."], "values": {"formation_energy_eV_per_atom": 0.043, "energy_above_hull_meV_per_atom": 43, "cohesive_energy_eV_per_atom": 2.6, "band_gap_eV": 0.0, "states_at_fermi_level_per_eV_per_atom": 0.32, "unenhanced_sommerfeld_coefficient_mJ_per_K2_per_mol_of_atoms": 0.77, "density_g_per_cm3": 5.0, "volume_Å3_per_atom": 15.44, "magnetic_order": "none", "dimensions_of_bonding": 3, "is_polar": false, "nearest_neighbours_Å": {"Zn–Al": 2.74, "Ga–Al": 2.78}, "neighbours": {"Zn1": "6 Al (2 at 2.74 and 4 at 2.76 Å) and 6 Zn at 2.83 Å [cuboctahedron]", "Zn2": "6 Al at 2.75 Å and 6 Zn (1 at 2.81, 3 at 2.83 and 2 at 2.84 Å) [cuboctahedron]", "Zn3": "6 Al (4 at 2.77 and 2 at 2.78 Å), 3 Zn (1 at 2.82 and 2 at 2.83 Å) and 3 Ga at 2.83 Å [cuboctahedron]", "Ga": "6 Al at 2.78 Å and 6 Zn at 2.83 Å [cuboctahedron]", "Al1": "5 Zn (1 at 2.74, 2 at 2.75 and 2 at 2.77 Å), 1 Ga at 2.78 Å and 6 Al (4 at 2.82 and 2 at 2.85 Å) [cuboctahedron]", "Al2": "5 Zn at 2.75 to 2.78 Å, 1 Ga at 2.78 Å and 6 Al (4 at 2.82 and 2 at 2.85 Å) [cuboctahedron]"}, "lowest_mixture_of_other_formulas": [{"formula": "Al", "share_of_atoms": 0.5}, {"formula": "Zn", "share_of_atoms": 0.417}, {"formula": "Ga", "share_of_atoms": 0.083}], "energy_above_that_mixture_meV_per_atom": 43}, "structure": {"cell": {"a": 4.9, "b": 8.483, "c": 9.062, "beta": 100.24}, "sites": [["Zn", "2a", 0, 0, 0], ["Zn", "4g", 0, 0.3341, 0], ["Zn", "4h", 0, 0.1665, 0.5], ["Ga", "2d", 0, 0.5, 0.5], ["Al", "4i", 0.248, 0, 0.7519], ["Al", "8j", 0.2484, 0.1678, 0.2482]], "relaxed_in": "r²SCAN", "before_relaxation": {"source": "a calculated one from the Alexandria database", "space_group": "C2/m", "cell": {"a": 4.851, "b": 8.425, "c": 9.606, "beta": 100.11}, "sites": [["Zn", "2a", 0, 0, 0], ["Zn", "4g", 0, 0.3341, 0], ["Zn", "4h", 0, 0.1665, 0.5], ["Ga", "2d", 0, 0.5, 0.5], ["Al", "4i", 0.2502, 0, 0.7529], ["Al", "8j", 0.2481, 0.1674, 0.247]]}}, "notes_on_the_results": {"notes": ["The relaxed crystal is itself among the listed phases, one from Alexandria.", "No lower state came from starting with parallel spins."]}, "run_times": {"relaxation_and_ground_state": ["The learned potential PET-MAD, first guess at the structure, which DFT may not use (12 atoms): 13 s on 4 vCPUs (AMD EPYC).", "r²SCAN single point, 2 runs (12 atoms): 10 s (196 k-points, light settings) and 14 s (48 k-points, spin-polarised) on 4 vCPUs (AMD EPYC).", "r²SCAN single point, 3 runs (12 atoms): from 6 s (196 k-points, spin-polarised, light settings) to 7 s (512 k-points) on 16 vCPUs (AMD EPYC), summing to 20 s.", "r²SCAN relaxation, 2 runs (12 atoms): 14 s (216 k-points, 8 steps) and 19 s (512 k-points, 7 steps) on 16 vCPUs (AMD EPYC).", "r²SCAN single point with band energies (12 atoms, 256 k-points, bands at 348 k-points): 9 s on 16 vCPUs (AMD EPYC).", "Together these used 19 vCPU-minutes."]}}